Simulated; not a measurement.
{"formula": "Fr2CuO2", "space_group": "I4/mmm", "property": "relaxed structure and formation energy", "method": {"name": "r²SCAN+rVV10", "program": "dft", "known_error": "On compounds with a large volume per atom in our tests, it missed measured formation enthalpies by 0.06 eV per atom and volumes by 1.7% on average."}, "notes": ["A learned potential took the relaxation's first steps, and DFT finished it. No distortion of lower symmetry was looked for, except any that an order of spins or orbitals brings, so the crystal may be unstable against one.", "The values with spin–orbit coupling rest on a further run, with no atom moved and the spins started along c. All the others leave it out.", "The hull is built from a list of measured and predicted phases of these elements, in the same method. Most of those were relaxed by a learned potential and then loosely by DFT, which in a few left the potential's cell as it was.", "The states at the Fermi level are averaged over about 0.1 eV.", "The formation energy is relative to bcc Fr (a calculated form, as the solid has never been made), fcc Cu and O₂ molecules.", "Nearly all the compounds of Fr from which the hull is built are copies of like elements' compounds, so a missing competing phase is likelier than usual.", "r²SCAN binds monovalent Cu in oxides too weakly against divalent Cu and the metal, by about 0.1 eV for each Cu atom in our test against measurement. So it makes Cu₂O unstable against CuO and Cu, though the real one is stable.", "Francium has no stable isotope, so this crystal is radioactive.", "Without a U, r²SCAN+rVV10 can turn an insulating oxide or halide with moments into a metal.", "r²SCAN+rVV10 can give a metal moments that are too large, or that the real one lacks, and can choose the wrong order."], "caution": "Some of these results are doubtful; see the notes after them.", "values": {"formation_energy_eV_per_atom": -1.098, "energy_above_hull_meV_per_atom": 51, "band_gap_eV": 0.0, "states_at_fermi_level_per_eV_per_atom": 0.66, "unenhanced_sommerfeld_coefficient_mJ_per_K2_per_mol_of_atoms": 1.56, "density_g_per_cm3": 6.76, "volume_Å3_per_atom": 26.6, "magnetic_order": "ferromagnetic", "kind_of_order_is_decided_in_this_method": false, "net_moment_μB_per_formula_unit": 1.0, "formation_energy_with_spin_orbit_eV_per_atom": -1.106, "band_gap_with_spin_orbit_eV": 0.0, "states_at_fermi_level_with_spin_orbit_per_eV_per_atom": 0.66, "dimensions_of_bonding": 3, "is_polar": false, "nearest_neighbours_Å": {"Cu–O": 1.72, "Fr–O": 3.1}, "neighbours": {"Fr": "5 O (1 at 3.10 and 4 at 3.12 Å) [FrO₅ square pyramid]", "Cu": "2 O at 1.72 Å (180° apart)", "O": "1 Cu at 1.72 Å and 5 Fr (1 at 3.10 and 4 at 3.12 Å)"}, "shortest_distances_of_other_pairs_Å": {"Fr–Cu": 3.75}, "lowest_mixture_of_other_formulas": [{"formula": "Fr4Cu3O6", "space_group": "C2/m", "share_of_atoms": 0.52, "formation_energy_eV_per_atom": -1.182, "structure_is_by_analogy": true}, {"formula": "Fr3CuO2", "space_group": "P2_1/c", "share_of_atoms": 0.48, "formation_energy_eV_per_atom": -1.114, "structure_is_by_analogy": true}], "energy_above_that_mixture_meV_per_atom": 51}, "structure": {"cell": {"a": 4.38, "c": 13.868}, "sites": [["Fr", "4e", 0, 0, 0.3473], ["Cu", "2a", 0, 0, 0], ["O", "4e", 0, 0, 0.1239]], "relaxed_in": "r²SCAN+rVV10", "before_relaxation": {"source": "a guess, made by putting other elements into another crystal's structure, with its cell estimated from like compounds, by learned potentials and a fit to DFT's volumes", "space_group": "I4/mmm", "cell": {"a": 4.436, "c": 13.993}, "sites": [["Fr", "4e", 0, 0, 0.3469], ["Cu", "2a", 0, 0, 0], ["O", "4e", 0, 0, 0.1254]]}}, "notes_on_the_results": {"notes": ["Another structure of this formula, one built by analogy in space group Immm, lies 1 meV per atom below the crystal, which counts as a tie, and has nearly the same volume.", "The relaxed crystal is itself among the listed phases, one built by analogy with a form of Cs₂CuO₂.", "The magnetic order is undecided, since the lowest states are too close to rank with confidence."]}, "run_times": {"relaxation_and_ground_state": ["The learned potential PET-MAD, first guess at the structure, which DFT may not use (5 atoms): 13 s on 4 vCPUs (AMD EPYC).", "r²SCAN+rVV10 single point, 16 runs: from 7 s (5 atoms, 243 k-points, light settings) to 82 s (5 atoms, 800 k-points, spin-polarised) on 4 vCPUs, summing to 6.8 min.", "r²SCAN+rVV10 single point, 4 runs (spin-polarised): from 23 s (10 atoms, 128 k-points, light settings) to 32 s (10 atoms, 144 k-points, light settings) on 16 vCPUs, summing to 1.9 min.", "r²SCAN+rVV10 relaxation, 4 runs (spin-polarised): from 55 s (5 atoms, 288 k-points, 7 steps) to 4.9 min (10 atoms, 144 k-points, 9 steps) on 16 vCPUs, summing to 11 min.", "r²SCAN+rVV10 relaxation, with its SCF unconverged (10 atoms, 144 k-points, spin-polarised): 2.6 min on 16 vCPUs (Intel Xeon).", "r²SCAN+rVV10 single point with band energies (5 atoms, 784 k-points, bands at 172 k-points, spin-polarised): 13 s on 16 vCPUs (AMD EPYC).", "r²SCAN+rVV10 single point with band energies (5 atoms, 784 k-points, bands at 7 k-points, spin-polarised): 69 s on 4 vCPUs (Intel Xeon).", "r²SCAN+rVV10 single point with density of states (5 atoms, 147 k-points, 1,176-point k-mesh for the density of states, spin-polarised): 7 s on 16 vCPUs (AMD EPYC).", "r²SCAN+rVV10+SOC single point with density of states (5 atoms, 147 k-points, 1,176-point k-mesh for the density of states): 62 s on 16 vCPUs (Intel Xeon).", "Together these used 4.9 vCPU-hours."]}}